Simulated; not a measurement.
{"formula": "Ti2NbC", "space_group": "C2/m", "property": "Bader charges", "method": {"name": "r²SCAN, with Bader's analysis of the density", "program": "our DFT code", "known_error": "In our tests on over 100 crystals, our DFT code's and VASP's mean charges of an element differed by 0.01 e in the median, and by about 0.3 e at most, in perchlorates, where our DFT code's match a calculation with all the electrons."}, "notes": ["A Bader charge is not an oxidation state: in a salt it's usually smaller, and in an alloy it also counts how the atoms share the space.", "Our own script averages the atoms' charges, and gives any maximum of the density on a bond between two like atoms of a non-metal or metalloid to those atoms.", "Electrons between the atoms, as in an electride, count as an atom's unless the density has a maximum there."], "structure": {"cell": {"a": 5.129, "b": 3.058, "c": 7.514, "beta": 104.07}, "sites": [["Ti", "4i", 0.3917, 0, 0.663], ["Nb", "2a", 0, 0, 0], ["C", "2c", 0, 0, 0.5]], "relaxed_in": "r²SCAN", "starting_structure": "a calculated one from the Alexandria database"}, "values": {"mean_charges_e": {"Ti": 1.36, "Nb": -0.68, "C": -2.04}, "mean_basin_volumes_Å3": {"Ti": 10.3, "Nb": 23.8, "C": 12.7}}, "ground_state": {"method": "r²SCAN", "program": "our DFT code", "energy_above_hull_meV_per_atom": 80, "magnetic_order": "none"}, "run_times": {"this_property": ["Our DFT code, r²SCAN single point with Bader charges (4 atoms, 3,872 k-points): 12 s on 16 vCPUs (AMD EPYC)."]}}